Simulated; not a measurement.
{"formula": "Sc2FePd", "space_group": "P4/mmm", "property": "optical response and colour of a metal", "method": {"name": "r²SCAN", "program": "dft", "known_error": "In our tests on 21 metals, its reflectance near 633 nm missed the measured one by 4 percentage points in the median, but by 19 to 28 in copper, TiN and AuAl₂, and in an earlier test by 38 in VN."}, "notes": ["The spectrum is that of independent particles, without local fields or spin–orbit coupling. The free electrons' damping isn't calculated, but taken as 0.1 eV. The transitions between bands are smeared by 0.1 eV, and their lifetimes, which would smooth peaks and dips, are left out.", "A reflectance is a flat surface's at normal incidence, and the colour is that of its mirror reflection in daylight. They and ε are means over polarisations. The film is free-standing and has that mean ε, and the sunlight is AM1.5G. The sphere is far smaller than the wavelength, and a value for a range is a mean over photon energy.", "These are the figures of the magnetic order that is given, and can change much with that order. The plasma energy and colour can be far off if the moments are false.", "The lowest plasmon is taken as the first energy at which ε₁ rises through zero with an ε₂ under 2, or under 5 if that zero is sharp. The strongest peak of energy loss can lie far higher. Over 8 eV ε₁ often grazes zero, so the plasmon can be many eV wide, and another zero could have counted. Its energy hasn't been tested against measurement.", "The remaining notes are on the crystal's structure and ground state.", "r²SCAN puts the magnetic metals Cr, Fe and Co too low in energy beside many of their compounds, so one that has been made can seem unstable, most of all where that element is among its competing phases.", "r²SCAN can give a metal moments that are too large, or that the real one lacks, and can choose the wrong order."], "structure": {"cell": {"a": 3.227, "c": 6.557}, "sites": [["Sc", "2g", 0, 0, 0.2399], ["Fe", "1c", 0.5, 0.5, 0], ["Pd", "1d", 0.5, 0.5, 0.5]], "relaxed_in": "r²SCAN", "starting_structure": "a calculated one from the Alexandria database"}, "values": {"unscreened_plasma_energy_of_free_electrons_eV": 5.27, "least_unscreened_plasma_energy_over_polarisations_eV": 4.74, "polarisation_of_plasmon_and_onset": "across c", "lowest_plasmon_eV": 11.52, "interband_onset_eV": null, "reflectance_percent": {"450 nm": 42, "550 nm": 49, "633 nm": 58, "650 nm": 59}, "permittivity_at_633_nm": {"ε1": -5.0, "ε2": 13}, "interband_ε2": {"0.5 eV": 20, "0.75 eV": 23, "1 eV": 29, "1.25 eV": 27, "1.5 eV": 20, "2 eV": 12, "3 eV": 10, "5 eV": 9.2}, "plasmonic_quality_−ε1/ε2_at_633_nm": 0.38, "colour_CIELAB": {"L*": 76, "a*": 4, "b*": 8, "C*": 8}, "sunlight_absorbed_by_an_opaque_piece_percent": 41, "daylight_through_a_10_nm_film_percent": 36, "width_of_hyperbolic_range_eV": 0.0, "absorption_of_a_small_sphere_in_water_um2_per_um3": {"400 to 700 nm": 21, "700 to 1350 nm": 5.7}, "mean_interband_ε2_from_800_to_2500_nm": 25}, "ground_state": {"method": "r²SCAN", "program": "dft", "energy_above_hull_meV_per_atom": 100, "magnetic_order": "ferromagnetic"}, "notes_on_the_results": {"notes": ["The free electrons' plasma energy is 5.27 eV (5.5 across c and 4.7 along c). The plasmon is given for light polarised across c, where the crystal conducts best. That polarisation's ε₁ first rises through zero at 2.66 eV, but with an ε₂ of 8.3 that is too damped to count as a plasmon. The lowest zero that is sharp, or has little loss, is the plasmon at 11.52 eV.", "Up to 8 eV, the mean ε₂ of the transitions between bands has a local peak of 30 at 1.1 eV. For light polarised across c, the ε₂ of the transitions between bands is already over 1 at 0.3 eV, the lowest energy that is looked at, so no onset is given. A clear window, in which it stays under 1 just above the plasmon, is looked for only where the plasmon lies under 5 eV.", "At 633 nm, depending on the polarisation, it reflects 60% across c and 52% along c, a contrast of 8 points.", "The absorption of a small sphere of it in water has no strong, clear peak between 0.5 and 5 eV, but rises to 56 μm² per μm³ by 5 eV. The sphere's plasmon needs ε₁ near −3.5 and a small ε₂.", "From 2.67 eV to 3.61 eV, ε₁ is negative for one polarisation and positive for another, and that is the widest of several such stretches. But to count as hyperbolic it has to be larger in size than ε₂ in both, and no such range is 0.05 eV wide. Within that stretch it comes nearest at 2.92 eV, where ε is 2.5 + 9.0i across c and −4.8 + 14i along c."]}, "run_times": {"this_property": ["r²SCAN single point with independent-particle optics (4 atoms, 3,072 k-points, 1,536-point k-mesh for the optics, 72 bands, k·p interpolation between the k-points, spin-polarised): 1.9 min on 4 vCPUs (AMD EPYC)."]}}